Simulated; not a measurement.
{"formula": "Ca2BiVO6", "space_group": "Cmc2_1", "property": "Seebeck coefficient against doping and temperature", "of": {"carriers": "electrons"}, "method": {"name": "Boltzmann equation at a constant relaxation time, on r²SCAN's bands with spin–orbit coupling", "program": "The DFT code and BoltzTraP2 26.3.1", "known_error": "In our only tests with gaps over 1 eV in r²SCAN, on three oxides and TiCoSb, whose gaps reach 2.2 eV, it fell short of all 14 measured coefficients, typically by a third."}, "notes": ["BoltzTraP2 interpolated the bands from 75 k-points that symmetry leaves distinct, and misses further points near the edges by about 1 meV.", "Each mass is that of one parabolic band with as many electrons and the same conductivity or Seebeck coefficient.", "The values without an axis are for grains of all orientations side by side.", "While one sign of carrier conducts, the coefficient depends on how the relaxation time changes with energy, and not on its length. The second set of values has scattering in proportion to the density of states, which in doped crystals missed measurements by more, nearly always falling short, and sometimes had the wrong sign.", "Doping only moves the Fermi level in the static crystal's bands, which is crude at 10²¹ per cm³. Phonon drag and polarons are left out, and whether the crystal can be so doped or so heated isn't calculated."], "caution": "Some of these results are doubtful; see the notes after them.", "structure": {"cell": {"a": 8.877, "b": 11.937, "c": 5.545}, "sites": [["Ca", "8b", 0.1965, 0.1064, 0], ["Bi", "4a", 0, 0.4099, 0.0139], ["V", "4a", 0, 0.1836, 0.4523], ["O", "4a", 0, 0.0534, 0.3216], ["O", "4a", 0, 0.1825, 0.7621], ["O", "8b", 0.1525, 0.496, 0.7532], ["O", "8b", 0.1559, 0.2475, 0.3343]], "relaxed_in": "r²SCAN", "starting_structure": "a calculated one from the Materials Project"}, "values": {"net_doping_per_cm3": [1e+18, 1e+19, 1e+20, 1e+21], "seebeck_coefficient_microvolt_per_K": {"300 K": [-754, -556, -359, -170], "600 K": [-820, -622, -424, -225], "900 K": [-852, -654, -456, -257]}, "seebeck_coefficient_with_scattering_by_density_of_states_microvolt_per_K": {"300 K": [-684, -485, -289, -104], "600 K": [-790, -593, -395, -204], "900 K": [-908, -711, -514, -327]}, "seebeck_coefficient_by_axis_microvolt_per_K": {"a": {"300 K": [-757, -559, -361, -170], "600 K": [-816, -617, -419, -220], "900 K": [-840, -642, -443, -243]}, "b": {"300 K": [-745, -547, -350, -168], "600 K": [-831, -633, -435, -239], "900 K": [-866, -668, -469, -271]}, "c": {"300 K": [-745, -547, -351, -170], "600 K": [-834, -637, -439, -244], "900 K": [-898, -701, -503, -308]}}, "conductivity_over_relaxation_time_1e18_per_ohm_m_s": {"300 K": [0.0029, 0.029, 0.28, 2.4], "600 K": [0.0014, 0.014, 0.14, 1.3], "900 K": [0.0009, 0.009, 0.09, 0.84]}, "conductivity_over_relaxation_time_by_axis_1e18_per_ohm_m_s": {"a": {"300 K": [0.0066, 0.066, 0.64, 5.5], "600 K": [0.0032, 0.032, 0.31, 2.9], "900 K": [0.002, 0.02, 0.2, 1.8]}, "b": {"300 K": [0.00089, 0.0088, 0.086, 0.69], "600 K": [0.00044, 0.0044, 0.044, 0.4], "900 K": [0.0003, 0.003, 0.03, 0.28]}, "c": {"300 K": [0.0012, 0.012, 0.12, 0.93], "600 K": [0.00059, 0.0059, 0.059, 0.54], "900 K": [0.00044, 0.0044, 0.043, 0.42]}}, "fermi_level_above_the_conduction_band_bottom_eV": {"300 K": [-0.17, -0.11, -0.05, 0.01], "600 K": [-0.41, -0.29, -0.17, -0.05], "900 K": [-0.67, -0.49, -0.31, -0.12]}, "conductivity_mass_in_electron_masses": {"300 K": [9.8, 9.8, 10, 12], "600 K": [20, 20, 20, 22], "900 K": [31, 31, 31, 33]}, "seebeck_mass_in_electron_masses": {"300 K": [7.5, 7.5, 7.5, 7.3], "600 K": [6.3, 6.3, 6.2, 6.0], "900 K": [5.4, 5.4, 5.4, 5.2]}, "highest_power_factor_over_relaxation_time_1e10_W_per_m_K2_s": {"300 K": 6.9, "600 K": 6.5, "900 K": 5.6}, "doping_at_that_power_factor_per_cm3": {"300 K": 9e+20, "600 K": 1e+21, "900 K": 1e+21}, "seebeck_coefficient_at_that_power_factor_microvolt_per_K": {"300 K": -182, "600 K": -225, "900 K": -257}, "gap_of_these_bands_eV": 3.23}, "ground_state": {"method": "r²SCAN", "program": "dft", "energy_above_hull_meV_per_atom": 0, "magnetic_order": "none"}, "notes_on_the_results": {"notes": ["The electrons are so heavy that they may hop rather than move in bands, which the calculation assumes.", "The bands have a gap of 3.23 eV, against a gap of 3.25 eV without spin–orbit coupling.", "Within 0.3 eV of their bottom, the conduction bands have minima at a point near k = (0.58, 0.02, 0) (one valley, in one spin–orbit branch), at the zone-boundary point k = (0.5, 0.5, 0) (2 valleys, in one spin–orbit branch, 0.02 eV higher), at Γ (one valley, in one spin–orbit branch, 0.06 eV higher), at the zone-boundary point k = (0.5, 0.5, 0.5) (one valley, 0.07 eV higher) and further off at other points. Here k is in the reciprocal axes of the conventional cell. Valleys with a barrier of under 15 meV between them count as one. Where the coupling parts the spins, a valley that is named for a point may lie beside it.", "The highest power factor is sought among the dopings of 10¹⁷ to 10²¹ per cm³ that give the coefficient the carriers' own sign, and leave the Fermi level within 0.5 eV of the gap. At 600 and 900 K it is still rising at one of those limits.", "The remaining notes are on the crystal's structure and ground state.", "Without spin–orbit coupling, a wide gap in r²SCAN of an oxide of Bi is typically within about 10% of the measured edge of absorption."]}, "run_times": {"this_property": ["r²SCAN+SOC single point with band energies, 2 runs (20 atoms, 36 k-points): 45 s (bands at 36 k-points) and 67 s (bands at 71 k-points) on 16 vCPUs (AMD EPYC).", "BoltzTraP2, band interpolation and Boltzmann transport (20 atoms, 28 bands, 75 irreducible k-points): 9 s on 4 vCPUs (AMD EPYC).", "BoltzTraP2, band interpolation and search for valleys (20 atoms, 28 bands, 75 irreducible k-points): 3 s on 4 vCPUs (AMD EPYC).", "Together these used 31 vCPU-minutes."]}}